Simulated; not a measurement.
{"formula": "Ba2InNbO6", "space_group": "Fm-3m", "property": "orbital make-up of the electronic states", "method": {"name": "r²SCAN, with Löwdin's projections of the states", "program": "our DFT code", "known_error": "In our tests on 61 crystals, our DFT code and VASP agreed within 0.05 eV on a centre and 1 point on a share nine times in ten, but another choice of orbitals often changes a share by 10 to 60% of itself, and typically moves a centre by 0.1 eV, or by 0.3 for an early metal's d and 0.7 for a metal's p."}, "notes": ["Our DFT code projects the states on free atoms' orbitals, made orthogonal by Löwdin's method, and our own script averages over energy, so counts and shares are approximate.", "A shell's centre is the mean energy of the middle 80% of its filled states, over all its element's atoms, and its marks are the means around their 10% and 90% points. Its count includes its share of the bonds, so a formally empty shell has one too.", "What a shell has below the lowest energy that is counted, as in the 2s bands of N, O and F, is left out, so its count can be short.", "Energies are from the valence-band top, and states are counted down to −12 eV, or −17 for Ba 5p and In 5s. A shell may have gaps between its marks, so its centre is a mean and needn't be a level. Weight in a distant band can pull a mark far out, and the centre too.", "The shares of the highest filled and the lowest empty state are means over any states that are degenerate with them. Those within 0.3 eV can differ, since a flatter band nearby can outweigh that state.", "The rest of the states lies in shells that aren't named, such as most elements' outer s, or in no orbital, as between the atoms. Most metals' empty p shells aren't projected on, so their neighbours' counts and shares take in part of that weight.", "The empty d shell of Ba is projected on for the shares, and not for the counts.", "The d shell of Ba is wide enough to take in part of the neighbours' states, so its weight in the filled states can be too high.", "These states are calculated without spin–orbit coupling, which would split Ba 5p and In 5p.", "The remaining notes are on the crystal's structure and ground state.", "In a wide-gap oxide of Ti, V, Nb, Ta, Mo or W, the gap in r²SCAN is typically 0 to 15% below the measured edge of absorption, by our tests."], "values": {"filled_shells": {"Ba 5p": {"electrons_per_atom": 5.9, "centre_eV": -10.44, "lower_mark_eV": -10.7, "upper_mark_eV": -9.5}, "In 5s": {"electrons_per_atom": 0.5, "centre_eV": -5.24, "lower_mark_eV": -5.7, "upper_mark_eV": -3.6}, "In 5p": {"electrons_per_atom": 0.8, "centre_eV": -3.29, "lower_mark_eV": -6.6, "upper_mark_eV": -1.2}, "Nb 4d": {"electrons_per_atom": 2.6, "centre_eV": -3.2, "lower_mark_eV": -4.9, "upper_mark_eV": -2.4}, "O 2p": {"electrons_per_atom": 5.1, "centre_eV": -1.69, "lower_mark_eV": -4.0, "upper_mark_eV": -0.4}}, "shares_within_0.3_eV_of_the_valence_band_top_percent": {"O 2p": 96, "Ba 5d": 1, "the rest": 2}, "shares_within_0.3_eV_of_the_conduction_band_bottom_percent": {"Nb 4d": 66, "O 2p": 19, "Ba 5d": 8, "In 5p": 2, "the rest": 5}, "shares_of_the_highest_filled_state_percent": {"O 2p": 99, "the rest": 1}, "shares_of_the_lowest_empty_state_percent": {"Nb 4d": 71, "Ba 5d": 12, "O 2p": 12, "the rest": 5}}, "structure": {"cell": {"a": 8.307}, "sites": [["Ba", "8c", 0.25, 0.25, 0.25], ["In", "4a", 0, 0, 0], ["Nb", "4b", 0.5, 0.5, 0.5], ["O", "24e", 0.2603, 0, 0]], "relaxed_in": "r²SCAN", "starting_structure": "a calculated one from the Materials Project"}, "ground_state": {"method": "r²SCAN", "program": "our DFT code", "energy_above_hull_meV_per_atom": 0, "magnetic_order": "none"}, "notes_on_the_results": {"notes": ["The highest energy at which Ba 5p holds most of the states is −10.20 eV, and the next band begins 4.35 eV above that."]}, "run_times": {"this_property": ["Our DFT code, r²SCAN single point with density of states, 2 runs (10 atoms, 6×6×6 k-mesh, 12×12×12 k-mesh for the density of states): 7 to 8 s each on 16 vCPUs (Intel Xeon).", "Of these, the runs added for the analysis of the shells used 1.9 vCPU-minutes.", "Of these, the runs added for the analysis of the band edges used 2.1 vCPU-minutes."]}}